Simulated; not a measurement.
{"formula": "V2CrNi6", "space_group": "C2/m", "property": "electric field gradients and quadrupole couplings", "method": {"name": "r²SCAN", "program": "our DFT code", "known_error": "In our tests on 74 crystals, none a known magnet or with a U, 83 quadrupole couplings lay typically 10% from the measured ones, but small ones can be far off, and in four salts with nearly degenerate d orbitals Fe's Mössbauer splittings were mostly 1.6 to 3 times too large."}, "notes": ["The gradients are for atoms at rest. Vzz is the tensor's principal value of largest size. A coupling is the size of eQVzz/h, for the isotope's tabulated quadrupole moment Q (Stone, IAEA, INDC(NDS)-0833, 2021). A site's number counts its element's sites in the structure's order.", "The gradients are those of the magnetic state, whose order, uneven filling of the orbitals or slight distortion can give a site a gradient or an asymmetry that the structure's symmetry forbids. Where it makes a site's atoms differ, the largest is given. An NQR line leaves out the hyperfine field of that order, which would split it.", "The remaining notes are on the crystal's structure and ground state.", "r²SCAN puts the magnetic metals Cr, Fe and Co too low in energy beside many of their compounds, so one that has been made can seem unstable, most of all where that element is among its competing phases.", "r²SCAN can give a metal moments that are too large, or that the real one lacks, and can choose the wrong order."], "caution": "Some of these results are doubtful; see the notes after them.", "values": {"sites": {"V": {"Vzz_1e21_V_per_m2": -0.63, "asymmetry": 0.72, "Vzz_axis": "along b", "isotope": "51V", "quadrupole_coupling_size_MHz": 0.789, "highest_NQR_line_MHz": 0.16}, "Cr": {"Vzz_1e21_V_per_m2": -3.7, "asymmetry": 0.04, "isotope": "53Cr", "quadrupole_coupling_size_MHz": 13.4, "highest_NQR_line_MHz": 6.71}, "Ni1": {"Vzz_1e21_V_per_m2": 1.37, "asymmetry": 0.02, "isotope": "61Ni", "quadrupole_coupling_size_MHz": 5.36, "highest_NQR_line_MHz": 2.68}, "Ni2": {"Vzz_1e21_V_per_m2": -1.12, "asymmetry": 0.41, "isotope": "61Ni", "quadrupole_coupling_size_MHz": 4.41, "highest_NQR_line_MHz": 2.26}, "Ni3": {"Vzz_1e21_V_per_m2": -2.0, "asymmetry": 0.16, "isotope": "61Ni", "quadrupole_coupling_size_MHz": 7.84, "highest_NQR_line_MHz": 3.94}}}, "structure": {"cell": {"a": 7.986, "b": 3.521, "c": 7.567, "beta": 108.42}, "sites": [["V", "4i", 0.3212, 0, 0.7628], ["Cr", "2a", 0, 0, 0], ["Ni", "4i", -0.0037, 0, 0.668], ["Ni", "4i", 0.3346, 0, 0.1089], ["Ni", "4i", 0.3347, 0, 0.4426]], "relaxed_in": "r²SCAN", "starting_structure": "a calculated one from the Alexandria database"}, "ground_state": {"method": "r²SCAN", "program": "our DFT code", "energy_above_hull_meV_per_atom": 94, "magnetic_order": "antiferromagnetic"}, "notes_on_the_results": {"notes": ["By Löwdin's projections, V's d orbitals hold 3.99 electrons, and dxy + dx²−y² − (dxz + dyz)/2 − dz² is −0.02, with z along the axis of Vzz. These counts move charge from anions to cations, so they compare only between sites with like neighbours, and to about 0.03 electron. A positive imbalance makes Vzz more positive, but uneven p orbitals, which aren't counted, often outweigh it.", "The gradient at Ni1, Ni2 and Ni3 is less sure than the known error says. In our repeats of gradients over 0.3 × 10²¹ V/m² that passed our other checks, our DFT code's and VASP's sizes differed by over a quarter at 17 of 48 sites of Ni and 12 of 44 of Ir, against 4% of all others.", "At Cr, Ni1, Ni2 and Ni3, a coarser mesh of k-points may change the gradient by up to a quarter, or by 0.04 × 10²¹ V/m² where it is small."]}, "run_times": {"this_property": ["Our DFT code, r²SCAN single point with electric field gradients, 2 runs (18 atoms, spin-polarised): 2.7 min (432 k-points) and 3.6 min (980 k-points) on 16 vCPUs (AMD EPYC).", "Our DFT code, r²SCAN single point (18 atoms, 432 k-points, spin-polarised): 4.0 min on 16 vCPUs (Intel Xeon).", "Together these used 2.7 vCPU-hours."]}}